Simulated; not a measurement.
{"formula": "MnRhSn", "space_group": "P6_3/mmc", "property": "plasma frequency and Fermi velocity", "method": {"name": "r²SCAN", "program": "The DFT code and BoltzTraP2 26.3.1", "known_error": "In our tests on 28 metals, its plasma frequencies missed the measured ones by 13% in the median and were mostly too high, most of all in the magnets Fe and FeSn, at 1.7 and 2.6 times the measured."}, "notes": ["BoltzTraP2 interpolated the bands from 189 irreducible k-points. The sums over the Fermi surface are at 300 K, without spin–orbit coupling. The plasma frequency is Drude's, unscreened. All electrons are taken to have one mean free path λ, which isn't calculated. Correlations that make electrons heavier are left out.", "These are the figures of the magnetic order that is given, and can change much with that order.", "The remaining notes are on the crystal's structure and ground state.", "r²SCAN can give a metal moments that are too large, or that the real one lacks, and can choose the wrong order.", "r²SCAN's large moments on Mn made several metals' volumes over 5% too large in our tests."], "caution": "The crystal's structure or ground state is in some doubt; see the notes after the results.", "values": {"plasma_frequency_eV": 5.78, "rms_fermi_velocity_1e5_m_per_s": 7.45, "resistivity_times_mean_free_path_1e-16_ohm_m2": 11.3, "lowest_plasma_frequency_eV": 5.67, "highest_plasma_frequency_eV": 6.0, "resistivity_times_mean_free_path_along_best_axis_1e-16_ohm_m2": 9.93, "resistivity_times_mean_free_path_along_worst_axis_1e-16_ohm_m2": 12.2, "spin_polarisation_of_current_percent": 24}, "structure": {"cell": {"a": 4.521, "c": 5.63}, "sites": [["Mn", "2a", 0, 0, 0], ["Rh", "2c", "1/3", "2/3", 0.25], ["Sn", "2d", "1/3", "2/3", 0.75]], "relaxed_in": "r²SCAN", "starting_structure": "a calculated one from the Alexandria database"}, "ground_state": {"method": "r²SCAN", "program": "dft", "energy_above_hull_meV_per_atom": 27, "magnetic_order": "ferromagnetic"}, "notes_on_the_results": {"notes": ["The plasma frequency is 5.67 eV in the ab plane and 6.00 along c, with a root mean square of 5.78.", "The resistivity times λ is 12.2 × 10⁻¹⁶ Ω m² in the ab plane and 9.93 along c, with a harmonic mean of 11.3.", "The mean plasma frequency is 4.55 eV for the majority spin and 3.57 eV for the minority spin, which add in squares. In these sums the two spins have 0.20 and 0.19 states per eV and atom, with root-mean-square velocities of 8.15 and 6.61 × 10⁵ m/s. With one relaxation time, the current's spin polarisation is 24%, in favour of the majority spin.", "The remaining notes are on the crystal's structure and ground state.", "Learned potentials relaxed some other structures of this formula and put them higher, and DFT didn't calculate them, so one may still be lower."]}, "run_times": {"this_property": ["r²SCAN single point with band energies (6 atoms, 1,296 k-points, bands at 70 k-points, spin-polarised): 72 s on 4 vCPUs (AMD EPYC).", "r²SCAN single point with band energies, 2 runs (6 atoms, 1,296 k-points, spin-polarised): 12 s (bands at 189 k-points) and 18 s (bands at 320 k-points) on 16 vCPUs (AMD EPYC).", "BoltzTraP2, band interpolation and Boltzmann transport, 2 runs (6 atoms, 10 bands): 20 s (189 irreducible k-points) and 22 s (70 irreducible k-points) on 4 vCPUs (AMD EPYC).", "Together these used 16 vCPU-minutes."]}}